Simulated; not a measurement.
{"formula": "Pd5Pt2Zn2", "space_group": "Cc", "property": "electric field gradients and quadrupole couplings", "method": {"name": "r²SCAN", "program": "our DFT code", "known_error": "These runs use's own PAW data, which differ from the ground state's."}, "notes": ["The gradients are for atoms at rest. Vzz is the tensor's principal value of largest size. A coupling is the size of eQVzz/h, for the isotope's tabulated quadrupole moment Q (Stone, IAEA, INDC(NDS)-0833, 2021). A site's number counts its element's sites in the structure's order.", "Spin–orbit coupling is left out, which can move the gradients at and beside Pt. In our tests it moved some heavy elements' by next to nothing, and Bi's in Bi₂Se₃ by over half."], "caution": "Some of these results are doubtful; see the notes after them.", "values": {"sites": {"Pd1": {"Vzz_1e21_V_per_m2": -1.87, "asymmetry": 0.3, "isotope": "105Pd", "quadrupole_coupling_size_MHz": 29.9, "highest_NQR_line_MHz": 8.82}, "Pd2": {"Vzz_1e21_V_per_m2": -1.92, "asymmetry": 0.47, "isotope": "105Pd", "quadrupole_coupling_size_MHz": 30.7, "highest_NQR_line_MHz": 8.84}, "Pd3": {"Vzz_1e21_V_per_m2": -1.49, "asymmetry": 0.48, "isotope": "105Pd", "quadrupole_coupling_size_MHz": 23.9, "highest_NQR_line_MHz": 6.87}, "Pd4": {"Vzz_1e21_V_per_m2": 1.23, "asymmetry": 0.72, "isotope": "105Pd", "quadrupole_coupling_size_MHz": 19.7, "highest_NQR_line_MHz": 5.45}, "Pd5": {"Vzz_1e21_V_per_m2": 1.28, "asymmetry": 0.78, "isotope": "105Pd", "quadrupole_coupling_size_MHz": 20.5, "highest_NQR_line_MHz": 5.62}, "Pt1": {"Vzz_1e21_V_per_m2": -1.19, "asymmetry": 0.52, "Vzz_axis": "towards a neighbouring Pd"}, "Pt2": {"Vzz_1e21_V_per_m2": 5.06, "asymmetry": 0.19, "Vzz_axis": "towards a neighbouring Zn"}, "Zn1": {"Vzz_1e21_V_per_m2": 0.89, "asymmetry": 0.8, "isotope": "67Zn", "quadrupole_coupling_size_MHz": 2.64, "highest_NQR_line_MHz": 0.721}, "Zn2": {"Vzz_1e21_V_per_m2": 0.67, "asymmetry": 0.15, "isotope": "67Zn", "quadrupole_coupling_size_MHz": 1.98, "highest_NQR_line_MHz": 0.593}}}, "structure": {"cell": {"a": 16.418, "b": 4.718, "c": 7.16, "beta": 107.5}, "sites": [["Pd", "4a", 0, 0.166, 0], ["Pd", "4a", 0.0529, 0.333, 0.385], ["Pd", "4a", 0.2205, 0.172, 0.5577], ["Pd", "4a", 0.3324, 0.1776, 0.3331], ["Pd", "4a", 0.441, 0.1731, 0.1084], ["Pt", "4a", 0.112, 0.1709, 0.7784], ["Pt", "4a", 0.2763, 0.327, 0.9437], ["Zn", "4a", 0.1652, 0.3308, 0.1665], ["Zn", "4a", 0.3872, 0.3286, 0.7211]], "relaxed_in": "r²SCAN", "starting_structure": "a calculated one from the Alexandria database"}, "ground_state": {"method": "r²SCAN", "program": "our DFT code", "energy_above_hull_meV_per_atom": 45, "magnetic_order": "none"}, "notes_on_the_results": {"notes": ["At Pt1, a coarser mesh of k-points changes the gradient by 12%.", "By Löwdin's projections in our DFT code, Pt1's d orbitals hold 9.13 electrons, and dxy + dx²−y² − (dxz + dyz)/2 − dz² is +0.02, with z along the axis of Vzz; Pt2's d orbitals hold 9.15 electrons, and dxy + dx²−y² − (dxz + dyz)/2 − dz² is +0.03, with z along the axis of Vzz. These counts move charge from anions to cations, so they compare only between sites with like neighbours, and to about 0.03 electron. A positive imbalance makes Vzz more positive, but uneven p orbitals, which aren't counted, often outweigh it.", "The gradient at Pd1, Pd2, Pd3, Pd4, Pd5, Pt1 and Pt2 is what is left of large parts that cancel. In our repeats of gradients over 0.3 × 10²¹ V/m² that passed our other checks, our DFT code's and VASP's sizes differed by over a quarter at 3 of 36 sites of Pd.", "At Pd1, Pd2, Pd3, Pd4, Pd5, Zn1 and Zn2, a coarser mesh of k-points may change the gradient by up to a quarter, or by 0.04 × 10²¹ V/m² where it is small.", "We haven't compared a gradient at Pt1 and Pt2 with measurement, so the known error doesn't cover it."]}, "run_times": {"this_property": ["Our DFT code, r²SCAN single point with electric field gradients (18 atoms, 800 k-points): 1.7 min on 16 vCPUs (Intel Xeon).", "Our DFT code, r²SCAN single point with electric field gradients on a coarser k-mesh as a check (18 atoms, 384 k-points): 3.5 min on 4 vCPUs (Intel Xeon).", "Our DFT code, r²SCAN single point (18 atoms, 384 k-points): 2.0 min on 16 vCPUs (Intel Xeon).", "Together these used 73 vCPU-minutes."]}}